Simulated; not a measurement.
{"formula": "KCeON", "space_group": "R3m", "property": "orbital make-up of the electronic states", "method": {"name": "r²SCAN, with Löwdin's projections of the states", "program": "our DFT code", "known_error": "In our tests on 61 crystals, our DFT code and VASP agreed within 0.05 eV on a centre and 1 point on a share nine times in ten, but another choice of orbitals often changes a share by 10 to 60% of itself, and typically moves a centre by 0.1 eV, or by 0.3 for an early metal's d and 0.7 for a metal's p."}, "notes": ["Our DFT code projects the states on free atoms' orbitals, made orthogonal by Löwdin's method, and our own script averages over energy, so counts and shares are approximate.", "A shell's centre is the mean energy of the middle 80% of its filled states, over all its element's atoms, and its marks are the means around their 10% and 90% points. Its count includes its share of the bonds, so a formally empty shell has one too.", "What a shell has below the lowest energy that is counted, as in the 2s bands of N, O and F, is left out, so its count can be short.", "Energies are from the valence-band top, and states are counted down to −12 eV, or −17 for K 3p. A shell may have gaps between its marks, so its centre is a mean and needn't be a level. Weight in a distant band can pull a mark far out, and the centre too.", "The shares of the highest filled and the lowest empty state are means over any states that are degenerate with them. Those within 0.3 eV can differ, since a flatter band nearby can outweigh that state.", "The rest of the states lies in shells that aren't named, such as most elements' outer s, or in no orbital, as between the atoms. Most metals' empty p shells aren't projected on, so their neighbours' counts and shares take in part of that weight.", "The d shell of Ce is wide enough to take in part of the neighbours' states, so its weight in the filled states can be too high.", "These states are calculated without spin–orbit coupling, which would split Ce 4f.", "The remaining notes are on the crystal's structure and ground state.", "The gap in r²SCAN is typically 20 to 30% too narrow, by our tests."], "structure": {"cell": {"a": 3.583, "c": 19.225}, "sites": [["K", "3a", 0, 0, 0], ["Ce", "3a", 0, 0, 0.171], ["O", "3a", 0, 0, 0.775], ["N", "3a", 0, 0, 0.5582]], "relaxed_in": "r²SCAN", "starting_structure": "a calculated one from the Alexandria database"}, "values": {"filled_shells": {"K 3p": {"electrons_per_atom": 5.9, "centre_eV": -13.75, "lower_mark_eV": -14.0, "upper_mark_eV": -13.6}, "Ce 5d": {"electrons_per_atom": 1.7, "centre_eV": -2.19, "lower_mark_eV": -7.6, "upper_mark_eV": -0.4}, "Ce 4f": {"electrons_per_atom": 1.0, "centre_eV": -0.74, "lower_mark_eV": -2.3, "upper_mark_eV": -0.2}, "O 2p": {"electrons_per_atom": 4.8, "centre_eV": -2.42, "lower_mark_eV": -3.0, "upper_mark_eV": -1.2}, "N 2p": {"electrons_per_atom": 3.9, "centre_eV": -0.69, "lower_mark_eV": -2.1, "upper_mark_eV": -0.1}}, "shares_within_0.3_eV_of_the_valence_band_top_percent": {"N 2p": 65, "Ce 4f": 14, "O 2p": 7, "Ce 5d": 6, "the rest": 8}, "shares_within_0.3_eV_of_the_conduction_band_bottom_percent": {"Ce 4f": 98, "Ce 5d": 1, "the rest": 1}, "shares_of_the_highest_filled_state_percent": {"N 2p": 72, "Ce 4f": 7, "O 2p": 5, "Ce 5d": 4, "the rest": 12}, "shares_of_the_lowest_empty_state_percent": {"Ce 4f": 98, "the rest": 2}}, "ground_state": {"method": "r²SCAN", "program": "our DFT code", "energy_above_hull_meV_per_atom": 33, "magnetic_order": "none"}, "notes_on_the_results": {"notes": ["The highest energy at which K 3p holds most of the states is −13.54 eV, and the next band begins 2.45 eV above that."]}, "run_times": {"this_property": ["Our DFT code, r²SCAN single point with density of states (4 atoms, 8×8×8 k-mesh, 18×18×18 k-mesh for the density of states): 23 s on 4 vCPUs (AMD EPYC)."]}}